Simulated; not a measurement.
{"step": "SiIOCH3* → SiOCH3* + I*", "face": "NbSi₂(10-12)", "about": "Part of a network of reactions for the thermal atomic layer deposition of NbSi2 on itself. The slab was cut from the crystal at rev-vdW-DF2's lattice (a = 4.810, c = 6.607 Å), and is 7.6 Å thick, with its lowest 52% of atoms held and Si outermost. In rev-vdW-DF2 it had the lowest surface energy, by only 1 to 3%, of 24 endings of 6 low-index faces that aren't polar, each in its smallest cell, at chemical potentials midway between those of the film's equilibria with its two neighbouring solids. In rev-vdW-DF2's tests of this slab with Cl, CO and an adatom, a finer k-mesh than the energies' moved an energy of adsorption by up to 0.006 eV (0.5%), a wider cell (where the site was the same) by 0.01 eV (1.0%), and more held layers by 0.03 eV (2.5%), where the percentages are of those energies' mean size.", "method": "Plane-wave PAW DFT in our DFT code. rev-vdW-DF2 made the structures and vibrations, from starts that learned potentials proposed, and r²SCAN+rVV10, optB88-vdW and RPBE are single points on those structures. optB88-vdW is close kin to rev-vdW-DF2, so their agreement shows little, and RPBE has no dispersion, so it binds large fragments too weakly. A star marks what is adsorbed. Each fragment is alone in its cell on a clean face, where a film that grows is crowded and rough. Energies are electronic, with no zero-point energy unless they say so. The slab is Nb27Si60, with its lowest 45 atoms held, in a cell of 1.53 nm² by 25 Å, with a dipole correction. Its k-mesh is 2×2 shifted for structures and 3×3 shifted for energies, which are extrapolated from a Gaussian smearing of 0.2 eV. Each energy had a search for lower electronic states. rev-vdW-DF2's also tested for a magnet, and the other methods have spin only where it found one. Wavenumbers are with the slab held still, so by the reduced mass the stretch of a bond to one of its atoms is too low, by up to about half where that atom is much the lighter. Reactants and products are each at their lowest found, and apart, from runs that aren't among those timed here. Atoms count as bonded within 1.22 times the sum of their covalent radii plus 0.1 Å, and hollows of different stacking aren't told apart.", "search": "The learned potential PET-MAD began 18 scans and 40 guesses with the bonds half made, and refined the lowest, which it also tried at 24 other places. Another learned potential climbed from 32 copies of the lowest tops. DFT tried 3 of the lowest paths, and a lower one may exist. Moves between sites and conformers are taken to be faster than the step. One calculator jumped between all these structures, which is the likely cause of any warning on its trajectory's energy.", "known_errors": ["Against 15 barriers of small molecules on Ru, Rh, Ir and NiAl, derived from measurements (three are those of functionals that match molecular beams, one of them RPBE), the mean absolute error was 0.41 eV (46% of the mean size) in rev-vdW-DF2, 0.50 (55%) in r²SCAN+rVV10, 0.35 (39%) in optB88-vdW and 0.16 (18%) in RPBE. On average rev-vdW-DF2 put the 7 from the gas 0.56 eV (77%) too low, the 5 splittings on the surface 0.29 eV (31%) too low and the 3 recombinations 0.28 eV (22%) too high. In rev-vdW-DF2, 29 differences between them of over 0.2 eV (0.87 on average) were 58% off, and 86% had the right sign. So rev-vdW-DF2 missed our pass mark (0.2 eV and 25%, with differences under 50% off and 85% right in sign). RPBE met it. Trends between faces are barely tested. No measured case had a halogen, a precursor or a large ligand, or was on Mo or a silicide.", "A random 162 steps were searched again on PET-MAD alone, about three times as hard and from another seed. In rev-vdW-DF2 its top was over 0.1 eV lower (about 14% of a typical barrier) in 24, and that much higher in 11. Only 10 of the lower ones were converged saddles that lead to the products, and those were at most 0.5 eV lower.", "As a test of the program alone, VASP made r²SCAN+rVV10 single points on the same structures for 1099 steps of smaller fragments without spin. Its barriers differed from our DFT code's by a mean 0.004 eV (0.6% of their mean size), and by at most 0.03."], "outcome": "The top is a saddle that was converged on DFT's forces, with a negative curvature along its mode. DFT relaxations from its two sides gave the structures before and after it. Those could stop at 0.05 eV/Å, so either may be a shelf and no true minimum.", "top_above_the_reactants_eV": {"rev-vdW-DF2": 0.13, "r²SCAN+rVV10": 0.09, "optB88-vdW": 0.18, "RPBE": -0.08, "range": "0.26 eV, 217% of their mean size (0.09 eV without RPBE)"}, "reaction_energy_eV": {"rev-vdW-DF2": -0.85, "r²SCAN+rVV10": -0.98, "optB88-vdW": -0.73, "RPBE": -1.1, "range": "0.37 eV, 40% of their mean size (0.25 eV without RPBE)", "signs": "agree"}, "rates": {"about": "By transition-state theory, at kT/h over the highest in free energy of the top and the two sides, with no tunnelling, diffusion or count of equivalent paths. Where two fragments meet, a constant is per site, and is to be multiplied by both coverages. The adsorbate's atoms vibrate harmonically on a rigid slab, with imaginary modes and those under 50 cm⁻¹ raised to that, which understates the entropy of what is loosely bound.", "°C": [200, 300, 400], "forward": {"rev-vdW-DF2_zero_point_change_to_the_top_eV": -0.02, "rev-vdW-DF2_prefactor_over_the_top_at_300_°C_per_s": "5.5e+13", "log10_rate_constant_per_s": {"rev-vdW-DF2": [12.6, 12.8, 13.0], "r²SCAN+rVV10": [13.0, 13.1, 13.1], "optB88-vdW": [12.0, 12.4, 12.6], "RPBE": [13.0, 13.1, 13.1], "range": [1.0, 0.7, 0.5], "range_without_RPBE": [1.0, 0.7, 0.5]}}, "backward": {"rev-vdW-DF2_zero_point_change_to_the_top_eV": -0.01, "rev-vdW-DF2_prefactor_over_the_top_at_300_°C_per_s": "5.5e+12", "log10_rate_constant_per_s": {"rev-vdW-DF2": [2.4, 4.2, 5.5], "r²SCAN+rVV10": [1.5, 3.4, 4.7], "optB88-vdW": [3.2, 4.9, 6.1], "RPBE": [0.2, 2.3, 3.8], "range": [3.0, 2.6, 2.3], "range_without_RPBE": [1.7, 1.5, 1.4]}}}, "in_rev-vdW-DF2": {"apart": {"SiIOCH3*": "O to 1 Nb; Si to 2 Nb and 2 Si", "SiOCH3*": "Si to 2 Nb and 2 Si", "I*": "I to 1 Nb and 1 Si"}, "along_the_path": {"before": {"eV_against_the_top_on_the_structures_mesh": -0.04, "parting_Si6–I7_Å": 2.66, "bonded": "Si to 1 Nb and 1 Si; I to 1 Nb"}, "top": {"eV_against_the_top_on_the_structures_mesh": 0.0, "parting_Si6–I7_Å": 3.04, "bonded": "Si to 1 Nb and 1 Si; I to 1 Nb and 1 Si"}, "after": {"eV_against_the_top_on_the_structures_mesh": -0.92, "parting_Si6–I7_Å": 5.62, "bonded": "Si to 2 Nb and 2 Si; I to 1 Nb and 1 Si"}}, "at_the_top": {"bonds_to_the_slab_Å": {"Si6–Si(s)": [2.42], "Si6–Nb(s)": [2.46], "I7–Si(s)": [2.77], "I7–Nb(s)": [3.0]}, "own_bonds_Å": {"C1–H2": 1.1, "C1–H3": 1.1, "C1–H4": 1.1, "C1–O5": 1.43, "O5–Si6": 1.63, "Si6–I7": 3.04}, "bader_charge_e": -0.28, "bader_charges_e": {"C1": 0.48, "H2": 0.04, "H3": 0.02, "H4": 0.03, "O5": -1.36, "Si6": 0.9, "I7": -0.38}, "work_function_eV": {"clean": 4.98, "with_it": 4.43}, "d_band_centre_of_the_bonded_atoms_when_clean_eV": 0.62, "largest_move_of_a_slab_atom_Å": 0.16, "wavenumbers_cm-1": "57i 32 51 54 63 91 99 143 159 210 277 753 1072 1135 1152 1427 1440 1445 2933 3002 3036", "structure_Å": "C1 0.00 0.00 3.75; H2 -0.23 0.74 4.53; H3 0.01 -1.01 4.20; H4 0.98 0.22 3.31; O5 -1.03 0.09 2.76; Si6 -1.05 -0.48 1.23; I7 -1.15 -3.40 2.07; Nb(s) -1.46 -0.43 -1.19; Si(s) 1.01 -0.97 0.05; Nb(s) -0.03 -3.36 -0.72; Si(s) -2.38 -4.60 -0.11"}}, "notes": ["In RPBE the top lies below the reactants or the products, so the barrier is only the rise to the higher of those."], "doubts": ["Some of these results are doubtful; see the notes after them."], "notes_on_the_results": {"doubts": ["SiIOCH3* moves an atom of the slab by 1.08 Å, so it doesn't simply lie on the face as that was cut."]}, "run_times": ["a search for a fragment's poses with the learned potential PET-MAD (94 atoms): 604 s on 16 vCPUs (AMD EPYC).", "a search for a step's saddles with the learned potential PET-MAD (94 atoms): 863 s on 16 vCPUs (AMD EPYC).", "rev-vdW-DF2 search for a saddle and its ends in our DFT code, with the learned potential PET-MAD choosing the steps, 2 runs (94 atoms): 487 to 926 s each on 16 vCPUs (AMD EPYC).", "rev-vdW-DF2 relaxation of a slab in our DFT code (87 atoms): 33 s on 16 vCPUs (AMD EPYC).", "rev-vdW-DF2 single point on a slab in our DFT code, with a search for lower electronic states, 3 runs (87 to 94 atoms): 16 to 228 s each on 16 vCPUs (AMD EPYC).", "r²SCAN+rVV10 single point on a slab in our DFT code, with a search for lower electronic states, 2 runs (87 to 94 atoms): 89 to 151 s each on 16 vCPUs (AMD EPYC).", "optB88-vdW single point on a slab in our DFT code, with a search for lower electronic states, 2 runs (87 to 94 atoms): 48 to 68 s each on 16 vCPUs (AMD EPYC).", "RPBE single point on a slab in our DFT code, with a search for lower electronic states, 2 runs (87 to 94 atoms): 24 to 34 s each on 16 vCPUs (AMD EPYC).", "searches for saddles and their ends with a learned potential, and not DFT (94 atoms): 28 s on one shared H100.", "rev-vdW-DF2 force constants of an adsorbate by finite differences in our DFT code, 2 runs (94 atoms): 280 to 899 s each on 16 vCPUs (Intel Xeon)."]}